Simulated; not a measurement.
{"formula": "Sr2HfZrO6", "space_group": "Fm-3m", "property": "electric field gradients and quadrupole couplings", "method": {"name": "r²SCAN", "program": "dft", "known_error": "In our tests on 74 crystals, 83 quadrupole couplings of various elements lay typically 10% from the measured ones, and within 25% four times in five, though small ones can be far off."}, "notes": ["The gradients are for atoms at rest. Vzz is the tensor's principal value of largest size. A coupling is the size of eQVzz/h, for the isotope's tabulated quadrupole moment Q (Stone, IAEA, INDC(NDS)-0833, 2021).", "Spin–orbit coupling is left out, which can move the gradients at and beside Hf. In our tests it moved some heavy elements' by next to nothing, and Bi's in Bi₂Se₃ by over half.", "The remaining notes are on the crystal's structure and ground state.", "The gap in r²SCAN is typically 20 to 30% too narrow, by our tests."], "values": {"sites": {"Sr": {"Vzz_1e21_V_per_m2": 0.0}, "Hf": {"Vzz_1e21_V_per_m2": 0.0}, "Zr": {"Vzz_1e21_V_per_m2": 0.0}, "O": {"Vzz_1e21_V_per_m2": -1.93, "asymmetry": 0.0, "Vzz_axis": "along ⟨100⟩ (along its bonds to Hf and Zr)", "isotope": "17O", "quadrupole_coupling_size_MHz": 1.19, "highest_NQR_line_MHz": 0.358}}}, "structure": {"cell": {"a": 8.265}, "sites": [["Sr", "8c", 0.25, 0.25, 0.25], ["Hf", "4a", 0, 0, 0], ["Zr", "4b", 0.5, 0.5, 0.5], ["O", "24e", 0.2491, 0, 0]], "relaxed_in": "r²SCAN", "starting_structure": "a calculated one from the Materials Project"}, "ground_state": {"method": "r²SCAN", "program": "dft", "energy_above_hull_meV_per_atom": 45, "magnetic_order": "none"}, "notes_on_the_results": {"notes": ["Among the atoms of O, Vzz lies along 3 different directions.", "By Löwdin's projections, O's p orbital along the axis of Vzz holds 1.67 electrons, and the two across it 1.67 each on average. These counts move charge from anions to cations, so they compare only between sites with like neighbours, and to about 0.03 electron. In our tests an imbalance of under 0.2 electron followed the gradient poorly.", "The remaining notes are on the crystal's structure and ground state.", "Another structure of this formula, one from our own calculations in space group P2_1/c, lies 45 meV per atom below the crystal."]}, "run_times": {"this_property": ["r²SCAN single point with electric field gradients (10 atoms, 7×7×7 k-mesh): 5 s on 4 vCPUs (AMD EPYC).", "r²SCAN single point (10 atoms, 7×7×7 k-mesh): 6 s on 4 vCPUs (AMD EPYC).", "Together these used 44 vCPU-seconds."]}}